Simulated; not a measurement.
{"formula": "CaMg9Ni3", "space_group": "C2/m", "property": "Bader charges", "method": {"name": "r²SCAN, with Bader's analysis of the density", "program": "our DFT code", "known_error": "In our tests on over 100 crystals, our DFT code's and VASP's mean charges of an element differed by 0.01 e in the median, and by about 0.3 e at most, in perchlorates, where our DFT code's match a calculation with all the electrons."}, "notes": ["Sites are numbered by element in the order of the structure's list, and are given only where an element's atoms differ by 0.05 e or more.", "A Bader charge is not an oxidation state: in a salt it's usually smaller, and in an alloy it also counts how the atoms share the space.", "Our own script averages the atoms' charges, and gives any maximum of the density on a bond between two like atoms of a non-metal or metalloid to those atoms.", "Electrons between the atoms, as in an electride, count as an atom's unless the density has a maximum there."], "values": {"mean_charges_e": {"Ca": 1.3, "Mg": 1.14, "Ni": -3.86}, "charges_of_unlike_sites_e": {"Mg1": 0.94, "Mg2": 1.18, "Mg3": 1.16, "Ni1": -5.06, "Ni2": -3.25}, "mean_basin_volumes_Å3": {"Ca": 15.8, "Mg": 10.4, "Ni": 46.7}}, "structure": {"cell": {"a": 5.439, "b": 13.902, "c": 7.06, "beta": 110.87}, "sites": [["Ca", "2a", 0, 0, 0], ["Mg", "2c", 0, 0, 0.5], ["Mg", "8j", 0.0855, 0.3858, 0.2158], ["Mg", "8j", 0.1521, 0.1796, 0.3207], ["Ni", "2d", 0, 0.5, 0.5], ["Ni", "4e", 0.25, 0.25, 0]], "relaxed_in": "r²SCAN", "starting_structure": "a calculated one from the Alexandria database"}, "ground_state": {"method": "r²SCAN", "program": "our DFT code", "energy_above_hull_meV_per_atom": 66, "magnetic_order": "none"}, "run_times": {"this_property": ["Our DFT code, r²SCAN single point with Bader charges (13 atoms, 420 k-points): 32 s on 16 vCPUs (AMD EPYC)."]}}